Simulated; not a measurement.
{"formula": "Ag6PtF12", "space_group": "R-3", "property": "surface energy and work function", "of": {"face": "(1 1 -2 0)", "termination": "Ag, with F at 0.11 Å, F at 0.76 Å, Ag at 0.86 Å and 2 F at 1.07 Å beneath it as cut"}, "method": {"name": "r²SCAN on a slab", "program": "dft", "known_error": "In our r²SCAN tests on four faces of Fe and Ni, work functions were 0.25 to 1.0 eV too low, and Fe's mean surface energy matched measurement; other magnets' are untested."}, "notes": ["The slab was started in the crystal's magnetic order, and no other was tried at the face.", "The surface stress is rough: in our test on one face of a metal, it went from 0.8 to 1.9 N/m with the mesh and the thickness.", "The slab is bare and stoichiometric. A learned potential (PET-OMat) chose its cut and starting positions, from which r²SCAN relaxed it. A reconstruction may have been missed, and no other thickness was tried.", "The values leave out spin–orbit coupling.", "The remaining notes are on the crystal's structure and ground state.", "Without a U, r²SCAN can turn an insulating oxide or halide with moments into a metal.", "r²SCAN can give a metal moments that are too large, or that the real one lacks, and can choose the wrong order."], "caution": "Some of these results are doubtful; see the notes after them.", "values": {"surface_energy_J_per_m2": 0.31, "work_function_eV": 6.36, "tensile_surface_stress_averaged_over_directions_N_per_m": -0.2, "outer_atoms_move_out_from_slab_middle_A": {"Ag": -1.11}}, "structure": {"cell": {"a": 10.058, "c": 9.688}, "sites": [["Ag", "18f", 0.0394, 0.2494, 0.6482], ["Pt", "3a", 0, 0, 0], ["F", "18f", 0.0198, 0.229, 0.3965], ["F", "18f", 0.0599, 0.1839, 0.8898]], "relaxed_in": "r²SCAN", "starting_structure": "a calculated one from the Alexandria database", "slab": {"atoms": 57, "thickness_A": 15.1, "surface_cell": {"a": 6.64, "b": 8.69, "gamma": 102.9}}}, "ground_state": {"method": "r²SCAN", "program": "dft", "energy_above_hull_meV_per_atom": 0, "magnetic_order": "ferromagnetic"}, "notes_on_the_results": {"notes": ["Relaxing moves Ag atoms by up to 1.1 Å, so the values are of a face that has rearranged, and may no longer end as it was cut.", "The atoms of so soft a crystal can stay where the learned potential left them, with forces under the limit, so the outer atoms' moves are unsure.", "The cut breaks 7.1 Ag–F (2.19 Å) bonds per nm², besides 14.2 Ag–F (2.66 to 2.73 Å) contacts, for the two new faces together.", "The remaining notes are on the crystal's structure and ground state.", "The ground state's Fermi level lies about 0.3 eV below a gap of about 1.5 eV, with 2 holes between them for every 19 atoms."]}, "run_times": {"this_property": ["The learned potential PET-OMat, first guess at the structure, which DFT may not use (19 atoms): 14 s on 4 vCPUs (AMD EPYC).", "The learned potential PET-OMat, screening and relaxations of candidate slabs, 4 runs: from 1.9 min (at most 96 atoms, 1 face) to 9.4 min (at most 96 atoms, 12 faces) on 16 vCPUs (AMD EPYC), summing to 20 min.", "r²SCAN relaxation in a fixed cell, 3 runs (spin-polarised, cell with vacuum): from 1.8 min (38 atoms, 36 k-points, 5 steps) to 6.2 min (57 atoms, 30 k-points, 8 steps) on 16 vCPUs, summing to 11 min.", "r²SCAN single point, 6 runs (spin-polarised): from 62 s (76 atoms, 36 k-points, cell with vacuum) to 3.5 min (19 atoms, 819 k-points) on 16 vCPUs, summing to 12 min.", "Together these used 11 vCPU-hours.", "These runs were for 3 cuts of its faces together."]}}